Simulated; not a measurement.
{"formula": "NaSr3SbO6", "space_group": "R-3c", "property": "lattice thermal conductivity", "of": {"temperature_K": 300}, "method": {"name": "the phonons' Boltzmann equation with three-phonon, four-phonon and isotope scattering, and wave-like tunnelling between branches, on forces from r²SCAN", "program": "The DFT code, phono3py 4.13 and FourPhonon 1.3, with our own scripts for the force constants", "known_error": "In our test of r²SCAN near 300 K on 44 crystals that are bonded in three dimensions, it lay typically 13% above single crystals' measured values and 50% above polycrystals', and one in ten was off by a factor of 2."}, "notes": ["The crystal is taken as perfectly ordered, and any mixing of its elements on one kind of site, as in a solid solution, would usually lower the conductivity, and greatly if their masses differ widely.", "The conductivity is a mean over directions, for the perfect lattice as it is at 0 K, whether or not that survives to this temperature.", "The force constants were fitted to the forces in 64 randomly displaced supercells, with Born charges found by perturbation theory with r²SCAN.", "The strongest bonds set the cubic forces' share, which says little of a loosely held atom.", "The carriers' medians are weighted by the heat that each mode carries, and that of the free path needn't be the product of the other two. These medians follow whichever modes still carry the heat, so more scattering can raise them.", "Branches are counted from the lowest at each wavevector.", "The phonons' mesh has 375 wavevectors, and a listed mode's share of the heat is that of all its equivalent wavevectors together. The modes nearest Γ also stand for the longer waves that the mesh misses, so their shares, and those of the lowest frequencies, depend on the mesh.", "Tunnelling between branches is in the conductivity, and is left out of the shares of the heat and of the medians.", "Wavevectors q are in the reciprocal axes of the conventional cell.", "The values leave out spin–orbit coupling.", "The remaining notes are on the crystal's structure and ground state.", "The gap in r²SCAN is typically 20 to 30% too narrow, by our tests."], "values": {"conductivity_W_per_m_K": 4.9, "conductivity_by_axis_W_per_m_K": {"a": 4.6, "b": 4.6, "c": 5.5}, "isotopically_pure_conductivity_W_per_m_K": 4.9, "conductivity_in_100_nm_grains_W_per_m_K": 3.4, "conductivity_by_axis_within_one_100_nm_grain_W_per_m_K": {"a": 3.2, "b": 3.2, "c": 3.8}, "frequency_below_which_heat_is_carried_in_100_nm_grains_cm-1": {"50%": 78, "90%": 208}, "percent_of_heat_by_the_lowest_three_branches_in_100_nm_grains": 64, "lattice_thermal_diffusivity_mm2_per_s": 2.1, "isochoric_heat_capacity_MJ_per_m3_K": 2.36, "heat_carriers": {"median_free_path_nm": 36, "median_speed_km_per_s": 3.1, "median_lifetime_ps": 9.7, "percent_of_heat_capacity_that_carries_half_the_heat": 0.82}, "frequency_below_which_heat_is_carried_cm-1": {"50%": 61, "90%": 161}, "percent_of_heat_by_frequency_cm-1": {"0 to 50": 38, "50 to 100": 38, "100 to 150": 11, "150 to 200": 5, "200 to 250": 2, "250 to 300": 1, "over 300": 5}, "percent_of_heat_by_branch": {"1": 22, "2": 25, "3": 27, "4": 2, "5": 1, "6": 1, "7 to 66": 22}, "modes_that_carry_the_most_heat": [{"branch": 3, "at": "q = (1/5, 0, 0)", "equivalent_wavevectors": 6, "frequency_cm-1": 45, "speed_km_per_s": 5.6, "lifetime_ps": 23, "percent_of_heat": 6.4}, {"branch": 3, "at": "q = (0, 0, 1/5)", "equivalent_wavevectors": 2, "frequency_cm-1": 35, "speed_km_per_s": 5.9, "lifetime_ps": 57, "percent_of_heat": 4.4}, {"branch": 1, "at": "q = (1/5, 0, 0)", "equivalent_wavevectors": 6, "frequency_cm-1": 25, "speed_km_per_s": 3.1, "lifetime_ps": 40, "percent_of_heat": 3.6}, {"branch": 3, "at": "q = (1/5, 0, 1/5)", "equivalent_wavevectors": 6, "frequency_cm-1": 55, "speed_km_per_s": 5.3, "lifetime_ps": 16, "percent_of_heat": 3.3}, {"branch": 2, "at": "q = (0, 1/5, 1/5)", "equivalent_wavevectors": 6, "frequency_cm-1": 34, "speed_km_per_s": 3.4, "lifetime_ps": 37, "percent_of_heat": 3.1}, {"branch": 3, "at": "q = (0, 1/5, 1/5)", "equivalent_wavevectors": 6, "frequency_cm-1": 55, "speed_km_per_s": 5.4, "lifetime_ps": 14, "percent_of_heat": 3.0}, {"branch": 2, "at": "q = (1/5, 0, 1/5)", "equivalent_wavevectors": 6, "frequency_cm-1": 34, "speed_km_per_s": 3.5, "lifetime_ps": 34, "percent_of_heat": 2.9}, {"branch": 2, "at": "q = (1/5, 0, 0)", "equivalent_wavevectors": 6, "frequency_cm-1": 26, "speed_km_per_s": 3.2, "lifetime_ps": 26, "percent_of_heat": 2.4}], "heat_capacity_weighted_anharmonic_linewidth_percent_of_frequency": 1.9, "cubic_forces_at_classical_thermal_displacements_percent_of_harmonic": 16, "four_phonon_percent_of_heat_carrying_phonons_scattering": 6, "tunnelling_percent_of_conductivity": 7}, "structure": {"cell": {"a": 9.777, "c": 11.587}, "sites": [["Na", "6a", 0, 0, 0.25], ["Sr", "18e", 0.3511, 0, 0.25], ["Sb", "6b", 0, 0, 0], ["O", "36f", 0.0249, 0.179, 0.4002]], "relaxed_in": "r²SCAN", "starting_structure": "a calculated one from the Materials Project"}, "ground_state": {"method": "r²SCAN", "program": "dft", "energy_above_hull_meV_per_atom": 0, "magnetic_order": "none"}, "notes_on_the_results": {"notes": ["The conductivity would be 7% higher without four-phonon scattering, and unchanged in the relaxation-time approximation.", "Our own correction for the longest sound waves, which phono3py's mesh samples poorly, gives 13% of the conductivity.", "The grains' walls are taken to scatter every phonon. The conductivity in grains includes 0.35 W/(m K) of tunnelling, which was calculated again with the walls' scattering added to the modes' widths. The values by axis within one grain include tunnelling.", "Tunnelling isn't calculated again for the mean values without four-phonon scattering and with one isotope of each element, but is held at 0.35 W/(m K).", "By the fitted force constants, the lowest optical mode at Γ is 104 cm⁻¹, moving the atoms mostly perpendicular to c, with 92% of its kinetic energy on Sr; and the lowest mode of the waves that double the cell, at q = (1/2, 0, 1/2), is 74 cm⁻¹, moving the atoms mostly perpendicular to c, with 61% of its kinetic energy on Sr, 18% on Sb and 16% on O. A mode can be low because its atoms are heavy, so these shares needn't show which atom is held most loosely.", "A separate calculation of its harmonic spectrum, by frozen waves, found no imaginary mode at its own wavevectors."]}, "run_times": {"this_property": ["Drawing of randomly displaced supercells: 3 s on 4 vCPUs (AMD EPYC).", "r²SCAN single point, 56 runs: from 9 s (110 atoms, 2 k-points) to 32 s (110 atoms, 2×2×2 k-mesh) on 16 vCPUs (AMD EPYC), summing to 14 min.", "r²SCAN single point, 12 runs (66 atoms, 4 k-points): 21 to 26 s each on 4 vCPUs (AMD EPYC), summing to 4.8 min.", "r²SCAN DFPT permittivity and Born charges with their ground state (22 atoms, 32 k-points, further k-points of its own for the field's response): 14 s on 16 vCPUs (AMD EPYC).", "phono3py and FourPhonon, phonon Boltzmann transport with three-phonon scattering and randomly sampled four-phonon processes, after a fit of force constants to given forces (22 atoms, 375 three-phonon q-points): 8.7 min on 16 vCPUs (Intel Xeon).", "Together these used 6.5 vCPU-hours."]}}